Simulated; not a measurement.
{"formula": "Co2MnSi", "space_group": "Fm-3m", "property": "orbital make-up of the electronic states", "method": {"name": "r²SCAN, with Löwdin's projections of the states", "program": "our DFT code", "known_error": "In our tests on 61 crystals, our DFT code and VASP agreed within 0.05 eV on a centre and 1 point on a share nine times in ten, but another choice of orbitals often changes a share by 10 to 60% of itself, and typically moves a centre by 0.1 eV, or by 0.3 for an early metal's d and 0.7 for a metal's p."}, "notes": ["Our DFT code projects the states on free atoms' orbitals, made orthogonal by Löwdin's method, and our own script averages over energy, so counts and shares are approximate.", "A shell's centre is the mean energy of the middle 80% of its filled states, over all its element's atoms, and its marks are the means around their 10% and 90% points. Its count includes its share of the bonds, so a formally empty shell has one too.", "Energies are from the Fermi level, and states are counted down to −12 eV, or −17 for Si 3p. A shell may have gaps between its marks, so its centre is a mean and needn't be a level. Weight in a distant band can pull a mark far out, and the centre too.", "Densities of states are of both spins, and are converged to about 5%, except beside narrow peaks and in dips. Those at the Fermi level are averaged over about 0.1 eV, so beside a steep edge they take in its tail.", "The rest of the states lies in shells that aren't named, such as most elements' outer s, or in no orbital, as between the atoms. Most metals' empty p shells aren't projected on, so their neighbours' counts and shares take in part of that weight.", "The remaining notes are on the crystal's structure and ground state.", "r²SCAN can give a metal moments that are too large, or that the real one lacks, and can choose the wrong order."], "values": {"filled_shells": {"Co 3d": {"electrons_per_atom": 8.0, "centre_eV": -2.21, "lower_mark_eV": -4.5, "upper_mark_eV": -0.9}, "Mn 3d": {"electrons_per_atom": 5.8, "centre_eV": -2.5, "lower_mark_eV": -5.0, "upper_mark_eV": -0.9}, "Si 3p": {"electrons_per_atom": 3.2, "centre_eV": -4.77, "lower_mark_eV": -6.8, "upper_mark_eV": -1.9}}, "states_at_the_fermi_level_per_eV_per_atom": 0.28, "mean_states_per_eV_per_atom_in_ranges_from_the_fermi_level": {"−1.5 to 0 eV": 1.31, "−0.3 to 0 eV": 0.33, "0 to 0.3 eV": 0.24, "0 to 1.5 eV": 0.22}, "shares_at_the_fermi_level_percent": {"Co 3d": 45, "Mn 3d": 30, "Si 3p": 14, "the rest": 11}, "states_at_the_fermi_level_per_eV_per_atom_of_its_element": {"Co 3d": 0.25, "Mn 3d": 0.33, "Si 3p": 0.16}}, "structure": {"cell": {"a": 5.584}, "sites": [["Co", "8c", 0.25, 0.25, 0.25], ["Mn", "4a", 0, 0, 0], ["Si", "4b", 0.5, 0.5, 0.5]], "relaxed_in": "r²SCAN", "starting_structure": "a calculated one from the Materials Project"}, "ground_state": {"method": "r²SCAN", "program": "our DFT code", "energy_above_hull_meV_per_atom": 0, "magnetic_order": "ferromagnetic"}, "notes_on_the_results": {"notes": ["Within 1.5 eV of the Fermi level the density of states, per eV and atom and averaged over about 0.1 eV, is highest (3.36) at −1.35 eV. It stays above half of that from −1.98 to −1.07 eV. Within 1.5 eV of the Fermi level it is lowest (0.15) at +1.20 eV."]}, "run_times": {"this_property": ["Our DFT code, r²SCAN single point with density of states (4 atoms, 11×11×11 k-mesh, 20×20×20 k-mesh for the density of states, spin-polarised): 24 s on 4 vCPUs (AMD EPYC)."]}}